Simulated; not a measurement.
{"formula": "YHfCu", "space_group": "I4/mmm", "property": "optical response and colour of a metal", "method": {"name": "r²SCAN", "program": "dft", "known_error": "In our tests on 21 metals, its reflectance near 633 nm missed the measured one by 4 percentage points in the median, but by 19 to 28 in copper, TiN and AuAl₂, and in an earlier test by 38 in VN."}, "notes": ["The spectrum is that of independent particles, without local fields or spin–orbit coupling. The free electrons' damping isn't calculated, but taken as 0.1 eV. The transitions between bands are smeared by 0.1 eV, and their lifetimes, which would smooth peaks and dips, are left out.", "A reflectance is a flat surface's at normal incidence, and the colour is that of its mirror reflection in daylight. They and ε are means over polarisations. The film is free-standing and has that mean ε, and the sunlight is AM1.5G. The sphere is far smaller than the wavelength, and a value for a range is a mean over photon energy. The dip is the lowest clear local minimum from 390 to 750 nm, and its place is only rough.", "r²SCAN puts the filled d bands of Cu too high, so any transitions from them begin too low, in a true metal by some tenths of an eV.", "The lowest plasmon is taken as the first energy at which ε₁ rises through zero with an ε₂ under 2, or under 5 if that zero is sharp. The strongest peak of energy loss can lie far higher. Over 8 eV ε₁ often grazes zero, so the plasmon can be many eV wide, and another zero could have counted. Its energy hasn't been tested against measurement."], "structure": {"cell": {"a": 4.445, "c": 13.475}, "sites": [["Y", "4e", 0, 0, 0.1859], ["Hf", "4c", 0, 0.5, 0], ["Cu", "4e", 0, 0, 0.388]], "relaxed_in": "r²SCAN", "starting_structure": "a calculated one from the Alexandria database"}, "values": {"unscreened_plasma_energy_of_free_electrons_eV": 1.69, "least_unscreened_plasma_energy_over_polarisations_eV": 1.6, "polarisation_of_plasmon_and_onset": "none, as they are those of the mean ε", "lowest_plasmon_eV": 13.4, "interband_onset_eV": null, "reflectance_percent": {"450 nm": 47, "550 nm": 52, "633 nm": 49, "650 nm": 50}, "permittivity_at_633_nm": {"ε1": 1.8, "ε2": 17}, "dip_in_reflectance": {"wavelength_nm": 400, "reflectance_percent": 40}, "interband_ε2": {"0.5 eV": 34, "0.75 eV": 39, "1 eV": 40, "1.25 eV": 36, "1.5 eV": 22, "2 eV": 17, "3 eV": 10, "5 eV": 5.9}, "colour_CIELAB": {"L*": 76, "a*": -3, "b*": 4, "C*": 5}, "sunlight_absorbed_by_an_opaque_piece_percent": 46, "daylight_through_a_10_nm_film_percent": 26, "width_of_hyperbolic_range_eV": 0.0, "absorption_of_a_small_sphere_in_water_um2_per_um3": {"400 to 700 nm": 18, "700 to 1350 nm": 5.3}, "mean_interband_ε2_from_800_to_2500_nm": 35}, "ground_state": {"method": "r²SCAN", "program": "dft", "energy_above_hull_meV_per_atom": 67, "magnetic_order": "none"}, "notes_on_the_results": {"notes": ["The free electrons' plasma energy is 1.69 eV (1.7 across c and 1.6 along c). The mean ε₁ first rises through zero at 0.17 eV, but with an ε₂ of 110 that is too damped to count as a plasmon. The lowest zero that is sharp, or has little loss, is the plasmon at 13.40 eV. By axis, the lowest plasmons are: 6.63 eV (a zero at 0.26 eV is too damped) across c and none under 8 eV (a zero at 1.64 eV is too damped) along c.", "Up to 8 eV, the mean ε₂ of the transitions between bands has local peaks of 40 at 1.0 eV and 4.8 at 6.9 eV. It is already over 1 at 0.3 eV, the lowest energy that is looked at, so no onset is given. A clear window, in which it stays under 1 just above the plasmon, is looked for only where the plasmon lies under 5 eV.", "At 633 nm, depending on the polarisation, it reflects 47% across c and 53% along c, a contrast of 6 points.", "The absorption of a small sphere of it in water has no strong, clear peak between 0.5 and 5 eV, but rises to 89 μm² per μm³ by 5 eV. The sphere's plasmon needs ε₁ near −3.5 and a small ε₂.", "From 2.86 eV to 3.73 eV, ε₁ is negative for one polarisation and positive for another, and that is the widest of several such stretches. But to count as hyperbolic it has to be larger in size than ε₂ in both, and no such range is 0.05 eV wide. Within that stretch it comes nearest at 3.42 eV, where ε is 2.3 + 11i across c and −2.2 + 10i along c."]}, "run_times": {"this_property": ["r²SCAN single point with independent-particle optics (6 atoms, 512 k-points, 116 bands, k·p interpolation between the k-points): 85 s on 4 vCPUs (Intel Xeon)."]}}